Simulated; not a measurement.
{"formula": "Hf3Zr4", "space_group": "P6_3/m", "property": "optical response and colour of a metal", "method": {"name": "r²SCAN", "program": "dft", "known_error": "In our tests on 21 metals, its reflectance near 633 nm missed the measured one by 4 percentage points in the median, but by 19 to 28 in copper, TiN and AuAl₂, and in an earlier test by 38 in VN."}, "notes": ["The spectrum is that of independent particles, without local fields or spin–orbit coupling. The free electrons' damping isn't calculated, but taken as 0.1 eV. The transitions between bands are smeared by 0.1 eV, and their lifetimes, which would smooth peaks and dips, are left out.", "A reflectance is a flat surface's at normal incidence, and the colour is that of its mirror reflection in daylight. They and ε are means over polarisations. The film is free-standing and has that mean ε, and the sunlight is AM1.5G. The sphere is far smaller than the wavelength, and a value for a range is a mean over photon energy. The dip is the lowest clear local minimum from 390 to 750 nm, and its place is only rough.", "The lowest plasmon is taken as the first energy at which ε₁ rises through zero with an ε₂ under 2, or under 5 if that zero is sharp. The strongest peak of energy loss can lie far higher. Over 8 eV ε₁ often grazes zero, so the plasmon can be many eV wide, and another zero could have counted. Its energy hasn't been tested against measurement."], "values": {"unscreened_plasma_energy_of_free_electrons_eV": 3.64, "least_unscreened_plasma_energy_over_polarisations_eV": 3.43, "polarisation_of_plasmon_and_onset": "along c", "lowest_plasmon_eV": 9.6, "interband_onset_eV": null, "reflectance_percent": {"450 nm": 59, "550 nm": 62, "633 nm": 59, "650 nm": 59}, "permittivity_at_633_nm": {"ε1": -1.1, "ε2": 29}, "dip_in_reflectance": {"wavelength_nm": 700, "reflectance_percent": 57}, "interband_ε2": {"0.5 eV": 25, "0.75 eV": 51, "1 eV": 43, "1.25 eV": 33, "1.5 eV": 35, "2 eV": 28, "3 eV": 18, "5 eV": 7.4}, "plasmonic_quality_−ε1/ε2_at_633_nm": 0.04, "colour_CIELAB": {"L*": 83, "a*": -2, "b*": 2, "C*": 3}, "sunlight_absorbed_by_an_opaque_piece_percent": 39, "daylight_through_a_10_nm_film_percent": 16, "width_of_hyperbolic_range_eV": 0.0, "absorption_of_a_small_sphere_in_water_um2_per_um3": {"400 to 700 nm": 11, "700 to 1350 nm": 4.0}, "mean_interband_ε2_from_800_to_2500_nm": 39}, "structure": {"cell": {"a": 8.538, "c": 5.106}, "sites": [["Hf", "6h", 0.0456, 0.2343, 0.25], ["Zr", "2c", "1/3", "2/3", 0.25], ["Zr", "6h", 0.4715, 0.3781, 0.25]], "relaxed_in": "r²SCAN", "starting_structure": "a calculated one from the Open Quantum Materials Database"}, "ground_state": {"method": "r²SCAN", "program": "dft", "energy_above_hull_meV_per_atom": 35, "magnetic_order": "none"}, "notes_on_the_results": {"notes": ["The free electrons' plasma energy is 3.64 eV (3.4 across c and 4.0 along c). The plasmon is given for light polarised along c, where the crystal conducts best. That polarisation's ε₁ first rises through zero at 0.45 eV, but with an ε₂ of 45 that is too damped to count as a plasmon. The lowest zero that is sharp, or has little loss, is the plasmon at 9.60 eV. By axis, the lowest plasmons are: 7.83 eV (a zero at 0.61 eV is too damped) across c and none under 8 eV (a zero at 0.45 eV is too damped) along c.", "Up to 8 eV, the mean ε₂ of the transitions between bands has a local peak of 55 at 0.8 eV. For light polarised along c, the ε₂ of the transitions between bands is already over 1 at 0.3 eV, the lowest energy that is looked at, so no onset is given. A clear window, in which it stays under 1 just above the plasmon, is looked for only where the plasmon lies under 5 eV.", "At 633 nm, by axis, ε is 7.8 + 24i across c and −19 + 40i along c. Depending on the polarisation, it reflects 53% across c and 73% along c, a contrast of 20 points.", "The absorption of a small sphere of it in water has no strong, clear peak between 0.5 and 5 eV, but rises to 73 μm² per μm³ by 5 eV. The sphere's plasmon needs ε₁ near −3.5 and a small ε₂.", "From 1.69 eV to 2.37 eV, ε₁ is negative for one polarisation and positive for another, and that is the widest of several such stretches. But to count as hyperbolic it has to be larger in size than ε₂ in both, and no such range is 0.05 eV wide. Within that stretch it comes nearest at 1.92 eV, where ε is 7.7 + 24i across c and −17 + 43i along c."]}, "run_times": {"this_property": ["r²SCAN single point with independent-particle optics (14 atoms, 225 k-points, 290 bands, k·p interpolation between the k-points): 3.4 min on 4 vCPUs (AMD EPYC)."]}}